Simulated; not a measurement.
{"formula": "LiCaBi", "space_group": "Pnma", "property": "refractive index and optical absorption", "method": {"name": "r²SCAN with spin–orbit coupling, by independent particles, with the shift that would give HSE06's gap without the coupling, and without excitons, local fields or phonons", "program": "dft", "known_error": "In our tests it missed 15 measured gaps of compounds of Tl, Pb or Bi by 0.4 eV on average, mostly too low, and eight refractive indices were 4% too high."}, "notes": ["Each transition is smeared by 0.1 eV, which limits how well an onset is placed.", "The remaining notes are on the crystal's structure and ground state.", "The ground state's two gaps alone don't show whether spin–orbit coupling has inverted the bands.", "Without spin–orbit coupling, the gap in r²SCAN+rVV10 of a compound of Pb, Bi or Po can be far wider than the real one, as it is in PbTe and Bi₂Te₃.", "With spin–orbit coupling a gap in r²SCAN+rVV10 is usually too narrow, unless the bands are inverted, so it needn't be nearer the real one than the gap without."], "caution": "Some of these results are doubtful; see the notes after them.", "values": {"refractive_index_at_long_wavelengths": 3.3, "electronic_permittivity": 10.9, "refractive_index_at_589_nm": 4.01, "refractive_index_at_589_nm_by_polarisation": {"along a": 4.02, "along b": 3.93, "along c": 4.11}, "birefringence_at_long_wavelengths": 0.024, "birefringence_at_589_nm": 0.178, "abbe_number": null, "onset_of_direct_absorption_at_1_per_μm_eV": 1.18, "onset_above_band_gap_eV": 0.65, "onset_of_direct_absorption_at_10_per_μm_eV": 1.8, "direct_absorption_at_589_nm_per_μm": 19, "efficiency_of_an_ideal_solar_cell_0.5_μm_thick_by_direct_absorption_percent": 10.4}, "structure": {"cell": {"a": 7.752, "b": 4.698, "c": 8.441}, "sites": [["Li", "4c", 0.1513, 0.25, 0.072], ["Ca", "4c", 0.0105, 0.25, 0.7026], ["Bi", "4c", 0.2679, 0.25, 0.4001]], "relaxed_in": "r²SCAN+rVV10", "starting_structure": "a calculated one from the Materials Project"}, "ground_state": {"method": "r²SCAN+rVV10", "program": "dft", "energy_above_hull_meV_per_atom": 0, "magnetic_order": "none"}, "notes_on_the_results": {"notes": ["Every transition is moved up by 0.16 eV, which without the coupling would make the least direct gap 1.04 eV, as in HSE06. The coupling narrows r²SCAN's least direct gap by 0.51 eV, to 0.37 eV, which the shift makes 0.53 eV. It narrows r²SCAN's band gap by 0.51 eV, and the same change turns the 1.04 eV in HSE06 into 0.53 eV.", "Direct absorption that is under 1 per μm, but can still matter in a thick piece, begins at the least direct gap of 0.53 eV.", "Some polarisation reaches 1 per μm at 1.13 eV, and at 1.29 eV all of them do, a spread of 0.15 eV. By axis, it is first reached at 1.13 eV along a, 1.18 eV along b and 1.29 eV along c.", "Up to 8 eV, the mean ε₂, smoothed, has a peak of 17 at 2.9 eV.", "Light of 589 nm lies above the direct gap, so the index there is the real part of a complex one, which we haven't tested and which can change fast with the wavelength. The mean index rises by 0.2295 from 656 to 486 nm, for an Abbe number of 13.1, which doesn't count, since the crystal absorbs at or near those wavelengths.", "Sunlight (AM1.5G) offers 65.8 mA/cm² above the band gap of 0.53 eV, of which a film 500 nm thick on a mirror, with no reflection at its front, absorbs 43.6. With only the radiative loss of a perfect absorber with that gap, a film's efficiency would be 10.4%.", "Without the coupling, by the same functional and shift, absorption would reach 1 per μm at 1.67 eV, which is 0.63 eV above its band gap of 1.04 eV; the spread between polarisations would be 0.19 eV; at 589 nm the absorption would be 8.5 per μm and the index 4.15; a film's efficiency would be 17.7%."]}, "run_times": {"this_property": ["r²SCAN single point, 2 runs (12 atoms): 7 s (45 k-points) and 15 s (128 k-points) on 4 vCPUs (AMD EPYC).", "r²SCAN single point with band energies (12 atoms, 90 k-points, bands at 102 k-points): 12 s on 16 vCPUs (AMD EPYC).", "r²SCAN single point with band energies (12 atoms, 90 k-points, bands at 15 k-points): 15 s on 4 vCPUs (AMD EPYC).", "HSE06 single point with band energies (12 atoms, 54 k-points, bands at 4 k-points): 24 s on 16 vCPUs (AMD EPYC).", "r²SCAN+SOC single point with band energies (12 atoms, 54 k-points, with a search for the band edges over many further k-points): 15 s on 16 vCPUs (AMD EPYC).", "r²SCAN+SOC ground state and band symmetries (12 atoms, 96 k-points): 1.7 min on 16 vCPUs (AMD EPYC).", "r²SCAN+SOC single point with independent-particle optics (12 atoms, 108 k-points, 2,916-point k-mesh for the optics, 152 empty bands): 32 min on 32 vCPUs (AMD EPYC).", "r²SCAN single point with independent-particle optics (12 atoms, 108 k-points, 2,916-point k-mesh for the optics, 76 empty bands): 2.9 min on 16 vCPUs (AMD EPYC).", "r²SCAN single point with independent-particle optics (12 atoms, 108 k-points, 76 empty bands): 6.9 min on 4 vCPUs (AMD EPYC).", "Together these used 19 vCPU-hours."]}}